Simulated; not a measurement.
{"formula": "Mg4As2O", "space_group": "I4/mmm", "property": "electronic permittivity and Born charges", "method": {"name": "HSE06 perturbation theory, with the ions held, on the structure from r²SCAN", "program": "dft", "known_error": "In our tests of HSE06 on 19 crystals without moments, the electronic permittivity was typically 2% from the measured one, and at worst 35% too low."}, "notes": ["The indices and the reflectance, at normal incidence, hold well below the gap and above the vibrations, and the polarisability is by Clausius and Mossotti's relation. A single permittivity is a mean over directions, and the single index and the reflectance follow from the mean electronic permittivity. The principal indices are listed lowest first, and the birefringence is their spread.", "Tensors have x along a and y in the plane of a and b, and a Born tensor is that of the atom at its site's listed position, with a row for each direction of the field. An element's sites are numbered in the structure's order.", "The structure's stability wasn't tested in HSE06.", "The remaining notes are on the crystal's structure and ground state.", "The gap in r²SCAN is typically 20 to 30% too narrow, by our tests."], "values": {"electronic_permittivity": 7.99, "refractive_index": 2.83, "principal_refractive_indices": [2.821, 2.821, 2.837], "birefringence": 0.016, "reflectance_below_the_gap": 0.228, "electronic_polarisability_Å3_per_formula_unit": 19.2, "electronic_permittivity_tensor": [[7.96, 0, 0], [0, 7.96, 0], [0, 0, 8.05]], "born_charges_e": [{"site": "Mg1", "mean": 2.28, "tensor": [[2.77, 0, 0], [0, 1.39, 0], [0, 0, 2.69]]}, {"site": "Mg2", "mean": 2.41, "tensor": [[2.62, 0, 0], [0, 2.62, 0], [0, 0, 1.99]]}, {"site": "As", "mean": -3.02, "tensor": [[-3.01, 0, 0], [0, -3.01, 0], [0, 0, -3.04]]}, {"site": "O", "mean": -3.36, "tensor": [[-3.38, 0, 0], [0, -3.38, 0], [0, 0, -3.31]]}]}, "structure": {"cell": {"a": 4.089, "c": 13.769}, "sites": [["Mg", "4c", 0, 0.5, 0], ["Mg", "4e", 0, 0, 0.168], ["As", "4e", 0, 0, 0.3602], ["O", "2a", 0, 0, 0]], "relaxed_in": "r²SCAN", "starting_structure": "a guess, made by putting other elements into another crystal's structure, and relaxing or resizing it with learned potentials"}, "ground_state": {"method": "r²SCAN", "program": "dft", "energy_above_hull_meV_per_atom": 88, "magnetic_order": "none"}, "run_times": {"this_property": ["HSE06 single point (7 atoms, 36 k-points): 6 s on 16 vCPUs (Intel Xeon).", "HSE06 DFPT permittivity and Born charges with their ground state (7 atoms, 36 k-points, 864-point k-mesh for the field's response in a reduced basis, 2,048-point k-mesh for the sum of the electric susceptibility, 18-point k-mesh for the exact exchange in that response): 7.2 min on 32 vCPUs (Intel Xeon).", "Together these used 3.9 vCPU-hours."]}}